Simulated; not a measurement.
{"formula": "BaPdTeO6", "space_group": "P312", "property": "electronic permittivity and Born charges", "method": {"name": "HSE06 perturbation theory, with the ions held, on the structure from r²SCAN", "program": "dft", "known_error": "In our tests of HSE06 on 19 crystals without moments, the electronic permittivity was typically 2% from the measured one, and at worst 35% too low."}, "notes": ["The indices and the reflectance, at normal incidence, hold well below the gap and above the vibrations, and the polarisability is by Clausius and Mossotti's relation. A single permittivity is a mean over directions, and the single index and the reflectance follow from the mean electronic permittivity. The principal indices are listed lowest first, and the birefringence is their spread.", "Tensors have x along a and y in the plane of a and b, and a Born tensor is that of the atom at its site's listed position, with a row for each direction of the field.", "The structure's stability wasn't tested in HSE06.", "The values leave out spin–orbit coupling.", "The remaining notes are on the crystal's structure and ground state.", "In our tests on compounds of Rh, Ir, Pd, Pt or Au with oxygen or a halogen, the gap in r²SCAN was typically 30 to 50% narrower than HSE06's, which may itself be too wide."], "structure": {"cell": {"a": 5.22, "c": 5.841}, "sites": [["Ba", "1a", 0, 0, 0], ["Pd", "1d", "1/3", "2/3", 0.5], ["Te", "1f", "2/3", "1/3", 0.5], ["O", "6l", 0.3798, 0.0095, 0.6873]], "relaxed_in": "r²SCAN", "starting_structure": "a calculated one from the Alexandria database"}, "values": {"electronic_permittivity": 4.09, "refractive_index": 2.02, "principal_refractive_indices": [1.766, 2.141, 2.141], "birefringence": 0.375, "reflectance_below_the_gap": 0.115, "electronic_polarisability_Å3_per_formula_unit": 16.7, "electronic_permittivity_tensor": [[4.58, 0, 0], [0, 4.58, 0], [0, 0, 3.12]], "born_charges_e": [{"site": "Ba", "mean": 3.01, "tensor": [[2.54, 0, 0], [0, 2.54, 0], [0, 0, 3.95]]}, {"site": "Pd", "mean": 2.81, "tensor": [[3.49, 0, 0], [0, 3.49, 0], [0, 0, 1.44]]}, {"site": "Te", "mean": 4.88, "tensor": [[6.25, 0, 0], [0, 6.25, 0], [0, 0, 2.14]]}, {"site": "O", "mean": -1.78, "tensor": [[-1.39, 0.63, 0.52], [0.07, -2.7, -0.28], [0.5, -0.16, -1.25]]}]}, "ground_state": {"method": "r²SCAN", "program": "dft", "energy_above_hull_meV_per_atom": 0, "magnetic_order": "none"}, "run_times": {"this_property": ["HSE06 single point (9 atoms, 48 k-points): 14 s on 16 vCPUs (AMD EPYC).", "HSE06 DFPT permittivity and Born charges with their ground state (9 atoms, 48 k-points, further k-points of its own for the field's response): 38 s on 16 vCPUs (AMD EPYC).", "Together these used 14 vCPU-minutes."]}}